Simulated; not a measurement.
{"formula": "LaRuAl", "space_group": "Pnma", "property": "orbital make-up of the electronic states", "method": {"name": "r²SCAN, with Löwdin's projections of the states", "program": "our DFT code", "known_error": "In our tests on 61 crystals, our DFT code and VASP agreed within 0.05 eV on a centre and 1 point on a share nine times in ten, but another choice of orbitals often changes a share by 10 to 60% of itself, and typically moves a centre by 0.1 eV, or by 0.3 for an early metal's d and 0.7 for a metal's p."}, "notes": ["Our DFT code projects the states on free atoms' orbitals, made orthogonal by Löwdin's method, and our own script averages over energy, so counts and shares are approximate.", "A shell's centre is the mean energy of the middle 80% of its filled states, over all its element's atoms, and its marks are the means around their 10% and 90% points. Its count includes its share of the bonds, so a formally empty shell has one too.", "Energies are from the Fermi level, and states are counted down to −12 eV, or −17 for La 5d and Al 3p. A shell may have gaps between its marks, so its centre is a mean and needn't be a level. Weight in a distant band can pull a mark far out, and the centre too.", "Densities of states are of both spins, and are converged to about 5%, except beside narrow peaks and in dips. Those at the Fermi level are averaged over about 0.1 eV, so beside a steep edge they take in its tail.", "The rest of the states lies in shells that aren't named, such as most elements' outer s, or in no orbital, as between the atoms. Most metals' empty p shells aren't projected on, so their neighbours' counts and shares take in part of that weight.", "The d shell of La is wide enough to take in part of the neighbours' states, so its weight in the filled states and at the Fermi level can be too high.", "The f shell of La is empty in the free atom, so its count is mixed in from other states, and its weight in the filled states and at the Fermi level depends much on the projection."], "values": {"filled_shells": {"La 5d": {"electrons_per_atom": 2.2, "centre_eV": -2.29, "lower_mark_eV": -5.2, "upper_mark_eV": -0.5}, "La 4f": {"electrons_per_atom": 0.2, "centre_eV": -1.46, "lower_mark_eV": -3.2, "upper_mark_eV": -0.3}, "Ru 4d": {"electrons_per_atom": 7.5, "centre_eV": -1.83, "lower_mark_eV": -3.3, "upper_mark_eV": -0.8}, "Al 3p": {"electrons_per_atom": 1.9, "centre_eV": -2.82, "lower_mark_eV": -8.1, "upper_mark_eV": -0.7}}, "states_at_the_fermi_level_per_eV_per_atom": 0.56, "mean_states_per_eV_per_atom_in_ranges_from_the_fermi_level": {"−1.5 to 0 eV": 0.98, "−0.3 to 0 eV": 0.6, "0 to 0.3 eV": 0.51, "0 to 1.5 eV": 0.62}, "shares_at_the_fermi_level_percent": {"Ru 4d": 32, "La 5d": 28, "Al 3p": 20, "La 4f": 5, "the rest": 14}, "states_at_the_fermi_level_per_eV_per_atom_of_its_element": {"La 5d": 0.48, "La 4f": 0.081, "Ru 4d": 0.54, "Al 3p": 0.34}}, "structure": {"cell": {"a": 7.221, "b": 4.026, "c": 8.53}, "sites": [["La", "4c", 0.0274, 0.25, 0.1832], ["Ru", "4c", 0.2754, 0.25, 0.8742], ["Al", "4c", 0.1298, 0.25, 0.5507]], "relaxed_in": "r²SCAN", "starting_structure": "a calculated one from the Alexandria database"}, "ground_state": {"method": "r²SCAN", "program": "our DFT code", "energy_above_hull_meV_per_atom": 66, "magnetic_order": "none"}, "notes_on_the_results": {"notes": ["Within 1.5 eV of the Fermi level the density of states, per eV and atom and averaged over about 0.1 eV, is highest (2.17) at −1.40 eV. It stays above half of that from −2.23 to −1.07 eV, which reaches beyond those 1.5 eV. Within 1.5 eV of the Fermi level it is lowest (0.49) at +0.20 eV."]}, "run_times": {"this_property": ["Our DFT code, r²SCAN single point with density of states (12 atoms, 180 k-points, 1,152-point k-mesh for the density of states): 29 s on 16 vCPUs (AMD EPYC)."]}}